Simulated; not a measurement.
{"formula": "LaTa3O9", "space_group": "Pnma", "property": "infrared spectrum", "method": {"name": "r²SCAN, from the harmonic vibrations at Γ and the Born charges", "program": "dft", "known_error": "In our tests of r²SCAN on 200 measured infrared and Raman lines of 41 crystals, half of the frequencies were within 1.6% and nine in ten within 7%, soft ones worst, but no intensity was compared with a measurement."}, "notes": ["By symmetry, the optical modes are 20Ag + 16B1g + 20B2g + 16B3g, seen in Raman spectra alone; 22B1u + 18B2u + 22B3u, seen in infrared spectra alone; and 19Au, seen in neither.", "Only a few kinds of bond are examined in naming a mode's motion, so it may also stretch others.", "The lines are at their harmonic, transverse frequencies. Stability away from Γ wasn't calculated. Intensities are areas, averaged over directions and for a mole of the formula as it's written. A relative one has the largest as 100, and is null where symmetry forbids the line. Brackets give the direction of the field that is absorbed. Only the main shares of the kinetic energy are given.", "The values leave out spin–orbit coupling.", "The remaining notes are on the crystal's structure and ground state.", "In a wide-gap oxide of Ti, V, Nb, Ta, Mo or W, the gap in r²SCAN is typically 0 to 15% below the measured edge of absorption, by our tests."], "caution": "Some of these results are doubtful; see the notes after them.", "values": {"infrared_active_lines": 62, "strongest_line_cm-1": 578, "its_intensity_km_per_mol": 3072, "total_intensity_km_per_mol": 20231, "highest_polar_longitudinal_frequency_cm-1": 906, "lines": [{"frequency_cm-1": 11, "symmetry": "B2u (∥ b)", "relative_intensity": 9, "raman_active": false, "kinetic_energy": "Ta 95%"}, {"frequency_cm-1": 14, "symmetry": "Au", "relative_intensity": null, "raman_active": false, "kinetic_energy": "Ta 97%"}, {"frequency_cm-1": 22, "symmetry": "B1u (∥ c)", "relative_intensity": 1, "raman_active": false, "kinetic_energy": "La 54%, O 33%"}, {"frequency_cm-1": 61, "symmetry": "Au", "relative_intensity": null, "raman_active": false, "kinetic_energy": "Ta 91%"}, {"frequency_cm-1": 63, "symmetry": "B1g", "relative_intensity": null, "raman_active": true, "kinetic_energy": "Ta 86%"}, {"frequency_cm-1": 68, "symmetry": "B3u (∥ a)", "relative_intensity": 0, "raman_active": false, "kinetic_energy": "La 57%, Ta 32%"}, {"frequency_cm-1": 75, "symmetry": "Ag", "relative_intensity": null, "raman_active": true, "kinetic_energy": "La 68%, Ta 26%"}, {"frequency_cm-1": 77, "symmetry": "B1u (∥ c)", "relative_intensity": 0, "raman_active": false, "kinetic_energy": "Ta 43%, La 38%, O 18%"}, {"frequency_cm-1": 79, "symmetry": "B2g", "relative_intensity": null, "raman_active": true, "kinetic_energy": "La 89%"}, {"frequency_cm-1": 81, "symmetry": "B2u (∥ b)", "relative_intensity": 0, "raman_active": false, "kinetic_energy": "Ta 93%"}, {"frequency_cm-1": 83, "symmetry": "Au", "relative_intensity": null, "raman_active": false, "kinetic_energy": "Ta 73%, La 22%"}, {"frequency_cm-1": 85, "symmetry": "Ag", "relative_intensity": null, "raman_active": true, "kinetic_energy": "Ta 66%, La 26%"}, {"frequency_cm-1": 91, "symmetry": "B3g", "relative_intensity": null, "raman_active": true, "kinetic_energy": "Ta 98%"}, {"frequency_cm-1": 94, "symmetry": "B1g", "relative_intensity": null, "raman_active": true, "kinetic_energy": "Ta 95%"}, {"frequency_cm-1": 99, "symmetry": "B2g", "relative_intensity": null, "raman_active": true, "kinetic_energy": "O 77%, Ta 16%"}, {"frequency_cm-1": 106, "symmetry": "Au", "relative_intensity": null, "raman_active": false, "kinetic_energy": "La 52%, Ta 44%"}, {"frequency_cm-1": 108, "symmetry": "B1u (∥ c)", "relative_intensity": 7, "raman_active": false, "kinetic_energy": "Ta 49%, O 39%"}, {"frequency_cm-1": 109, "symmetry": "B3u (∥ a)", "relative_intensity": 3, "raman_active": false, "kinetic_energy": "La 48%, Ta 37%"}, {"frequency_cm-1": 114, "symmetry": "B2u (∥ b)", "relative_intensity": 0, "raman_active": false, "kinetic_energy": "Ta 87%"}, {"frequency_cm-1": 118, "symmetry": "B2u (∥ b)", "relative_intensity": 2, "raman_active": false, "kinetic_energy": "La 66%, Ta 29%"}, {"frequency_cm-1": 130, "symmetry": "B3u (∥ a)", "relative_intensity": 0, "raman_active": false, "kinetic_energy": "Ta 72%, La 25%"}, {"frequency_cm-1": 134, "symmetry": "Ag", "relative_intensity": null, "raman_active": true, "kinetic_energy": "La 93%"}, {"frequency_cm-1": 134, "symmetry": "B2g", "relative_intensity": null, "raman_active": true, "kinetic_energy": "La 93%"}, {"frequency_cm-1": 138, "symmetry": "B3g", "relative_intensity": null, "raman_active": true, "kinetic_energy": "Ta 58%, La 37%"}, {"frequency_cm-1": 142, "symmetry": "Au", "relative_intensity": null, "raman_active": false, "kinetic_energy": "Ta 76%, O 16%"}, {"frequency_cm-1": 147, "symmetry": "B2g", "relative_intensity": null, "raman_active": true, "kinetic_energy": "Ta 54%, O 43%"}, {"frequency_cm-1": 147, "symmetry": "B1g", "relative_intensity": null, "raman_active": true, "kinetic_energy": "Ta 59%, La 32%"}, {"frequency_cm-1": 154, "symmetry": "Ag", "relative_intensity": null, "raman_active": true, "kinetic_energy": "Ta 67%, O 29%"}, {"frequency_cm-1": 156, "symmetry": "B3u (∥ a)", "relative_intensity": 0, "raman_active": false, "kinetic_energy": "Ta 70%, O 24%"}, {"frequency_cm-1": 159, "symmetry": "B1u (∥ c)", "relative_intensity": 20, "raman_active": false, "kinetic_energy": "O 48%, Ta 35%, La 17%"}, {"frequency_cm-1": 162, "symmetry": "B2u (∥ b)", "relative_intensity": 20, "raman_active": false, "kinetic_energy": "Ta 78%, O 21%"}, {"frequency_cm-1": 178, "symmetry": "B1u (∥ c)", "relative_intensity": 22, "raman_active": false, "kinetic_energy": "La 37%, O 32%, Ta 32%"}, {"frequency_cm-1": 183, "symmetry": "B3u (∥ a)", "relative_intensity": 2, "raman_active": false, "kinetic_energy": "O 61%, Ta 32%"}, {"frequency_cm-1": 183, "symmetry": "Ag", "relative_intensity": null, "raman_active": true, "kinetic_energy": "O 60%, Ta 37%"}, {"frequency_cm-1": 184, "symmetry": "B1g", "relative_intensity": null, "raman_active": true, "kinetic_energy": "Ta 45%, La 40%"}, {"frequency_cm-1": 187, "symmetry": "Au", "relative_intensity": null, "raman_active": false, "kinetic_energy": "Ta 81%"}, {"frequency_cm-1": 188, "symmetry": "B3g", "relative_intensity": null, "raman_active": true, "kinetic_energy": "La 48%, Ta 37%"}, {"frequency_cm-1": 192, "symmetry": "B3u (∥ a)", "relative_intensity": 10, "raman_active": false, "kinetic_energy": "O 51%, Ta 45%"}, {"frequency_cm-1": 198, "symmetry": "B2u (∥ b)", "relative_intensity": 21, "raman_active": false, "kinetic_energy": "O 65%, Ta 35%"}, {"frequency_cm-1": 199, "symmetry": "B1u (∥ c)", "relative_intensity": 6, "raman_active": false, "kinetic_energy": "Ta 50%, O 46%"}, {"frequency_cm-1": 199, "symmetry": "Ag", "relative_intensity": null, "raman_active": true, "kinetic_energy": "O 92%"}, {"frequency_cm-1": 203, "symmetry": "B2g", "relative_intensity": null, "raman_active": true, "kinetic_energy": "O 77%, Ta 21%"}, {"frequency_cm-1": 203, "symmetry": "B2u (∥ b)", "relative_intensity": 24, "raman_active": false, "kinetic_energy": "Ta 68%, O 31%"}, {"frequency_cm-1": 204, "symmetry": "B3u (∥ a)", "relative_intensity": 42, "raman_active": false, "kinetic_energy": "O 54%, Ta 36%"}, {"frequency_cm-1": 211, "symmetry": "B2g", "relative_intensity": null, "raman_active": true, "kinetic_energy": "O 63%, Ta 36%"}, {"frequency_cm-1": 211, "symmetry": "B1u (∥ c)", "relative_intensity": 12, "raman_active": false, "kinetic_energy": "O 77%, Ta 16%"}, {"frequency_cm-1": 216, "symmetry": "B1u (∥ c)", "relative_intensity": 0, "raman_active": false, "kinetic_energy": "O 59%, Ta 35%"}, {"frequency_cm-1": 219, "symmetry": "B3u (∥ a)", "relative_intensity": 11, "raman_active": false, "kinetic_energy": "Ta 47%, O 42%"}, {"frequency_cm-1": 222, "symmetry": "Ag", "relative_intensity": null, "raman_active": true, "kinetic_energy": "O 85%, Ta 15%"}, {"frequency_cm-1": 225, "symmetry": "B3g", "relative_intensity": null, "raman_active": true, "kinetic_energy": "Ta 84%"}, {"frequency_cm-1": 232, "symmetry": "Au", "relative_intensity": null, "raman_active": false, "kinetic_energy": "O 58%, Ta 40%"}, {"frequency_cm-1": 233, "symmetry": "B3u (∥ a)", "relative_intensity": 11, "raman_active": false, "kinetic_energy": "O 79%, Ta 16%"}, {"frequency_cm-1": 236, "symmetry": "B2g", "relative_intensity": null, "raman_active": true, "kinetic_energy": "O 58%, Ta 41%"}, {"frequency_cm-1": 242, "symmetry": "B1g", "relative_intensity": null, "raman_active": true, "kinetic_energy": "O 72%, La 25%"}, {"frequency_cm-1": 243, "symmetry": "B2u (∥ b)", "relative_intensity": 96, "raman_active": false, "kinetic_energy": "O 68%, Ta 27%"}, {"frequency_cm-1": 244, "symmetry": "Ag", "relative_intensity": null, "raman_active": true, "kinetic_energy": "O 72%, Ta 25%"}, {"frequency_cm-1": 257, "symmetry": "B3u (∥ a)", "relative_intensity": 0, "raman_active": false, "kinetic_energy": "O 63%, Ta 36%"}, {"frequency_cm-1": 260, "symmetry": "B1u (∥ c)", "relative_intensity": 0, "raman_active": false, "kinetic_energy": "Ta 76%, O 24%"}, {"frequency_cm-1": 266, "symmetry": "B2g", "relative_intensity": null, "raman_active": true, "kinetic_energy": "Ta 71%, O 26%"}, {"frequency_cm-1": 271, "symmetry": "B1u (∥ c)", "relative_intensity": 0, "raman_active": false, "kinetic_energy": "O 54%, Ta 45%"}, {"frequency_cm-1": 278, "symmetry": "Au", "relative_intensity": null, "raman_active": false, "kinetic_energy": "O 56%, Ta 42%"}, {"frequency_cm-1": 281, "symmetry": "B3g", "relative_intensity": null, "raman_active": true, "kinetic_energy": "O 93%"}, {"frequency_cm-1": 283, "symmetry": "Au", "relative_intensity": null, "raman_active": false, "kinetic_energy": "O 92%"}, {"frequency_cm-1": 292, "symmetry": "B1g", "relative_intensity": null, "raman_active": true, "kinetic_energy": "O 95%"}, {"frequency_cm-1": 296, "symmetry": "Au", "relative_intensity": null, "raman_active": false, "kinetic_energy": "O 78%, Ta 22%"}, {"frequency_cm-1": 297, "symmetry": "B2g", "relative_intensity": null, "raman_active": true, "kinetic_energy": "O 77%, Ta 23%"}, {"frequency_cm-1": 298, "symmetry": "B1u (∥ c)", "relative_intensity": 14, "raman_active": false, "kinetic_energy": "O 64%, Ta 35%"}, {"frequency_cm-1": 298, "symmetry": "B2u (∥ b)", "relative_intensity": 0, "raman_active": false, "kinetic_energy": "O 94%", "motion": "stretches Ta–O"}, {"frequency_cm-1": 303, "symmetry": "Ag", "relative_intensity": null, "raman_active": true, "kinetic_energy": "O 88%"}, {"frequency_cm-1": 304, "symmetry": "B3u (∥ a)", "relative_intensity": 3, "raman_active": false, "kinetic_energy": "O 58%, Ta 40%"}, {"frequency_cm-1": 306, "symmetry": "B2g", "relative_intensity": null, "raman_active": true, "kinetic_energy": "O 94%"}, {"frequency_cm-1": 306, "symmetry": "B3g", "relative_intensity": null, "raman_active": true, "kinetic_energy": "O 95%"}, {"frequency_cm-1": 313, "symmetry": "B1u (∥ c)", "relative_intensity": 9, "raman_active": false, "kinetic_energy": "O 69%, Ta 30%"}, {"frequency_cm-1": 318, "symmetry": "B2u (∥ b)", "relative_intensity": 16, "raman_active": false, "kinetic_energy": "O 96%"}, {"frequency_cm-1": 322, "symmetry": "B3u (∥ a)", "relative_intensity": 4, "raman_active": false, "kinetic_energy": "O 96%"}, {"frequency_cm-1": 323, "symmetry": "Au", "relative_intensity": null, "raman_active": false, "kinetic_energy": "O 92%", "motion": "stretches Ta–O"}, {"frequency_cm-1": 328, "symmetry": "Ag", "relative_intensity": null, "raman_active": true, "kinetic_energy": "O 92%"}, {"frequency_cm-1": 331, "symmetry": "B1g", "relative_intensity": null, "raman_active": true, "kinetic_energy": "O 97%", "motion": "stretches Ta–O"}, {"frequency_cm-1": 332, "symmetry": "B1u (∥ c)", "relative_intensity": 2, "raman_active": false, "kinetic_energy": "O 74%, Ta 26%"}, {"frequency_cm-1": 333, "symmetry": "B2g", "relative_intensity": null, "raman_active": true, "kinetic_energy": "O 95%"}, {"frequency_cm-1": 337, "symmetry": "Ag", "relative_intensity": null, "raman_active": true, "kinetic_energy": "O 98%"}, {"frequency_cm-1": 340, "symmetry": "B3u (∥ a)", "relative_intensity": 0, "raman_active": false, "kinetic_energy": "O 91%"}, {"frequency_cm-1": 348, "symmetry": "Ag", "relative_intensity": null, "raman_active": true, "kinetic_energy": "O 91%"}, {"frequency_cm-1": 351, "symmetry": "B3g", "relative_intensity": null, "raman_active": true, "kinetic_energy": "O 99%"}, {"frequency_cm-1": 361, "symmetry": "B1u (∥ c)", "relative_intensity": 12, "raman_active": false, "kinetic_energy": "O 84%, Ta 15%"}, {"frequency_cm-1": 362, "symmetry": "B3u (∥ a)", "relative_intensity": 10, "raman_active": false, "kinetic_energy": "O 83%, Ta 15%"}, {"frequency_cm-1": 364, "symmetry": "B3g", "relative_intensity": null, "raman_active": true, "kinetic_energy": "O 99%"}, {"frequency_cm-1": 369, "symmetry": "B1g", "relative_intensity": null, "raman_active": true, "kinetic_energy": "O 100%"}, {"frequency_cm-1": 377, "symmetry": "B1u (∥ c)", "relative_intensity": 11, "raman_active": false, "kinetic_energy": "O 97%"}, {"frequency_cm-1": 378, "symmetry": "B3u (∥ a)", "relative_intensity": 2, "raman_active": false, "kinetic_energy": "O 95%"}, {"frequency_cm-1": 384, "symmetry": "B2u (∥ b)", "relative_intensity": 0, "raman_active": false, "kinetic_energy": "O 98%", "motion": "stretches Ta–O"}, {"frequency_cm-1": 388, "symmetry": "B1g", "relative_intensity": null, "raman_active": true, "kinetic_energy": "O 100%", "motion": "stretches Ta–O"}, {"frequency_cm-1": 389, "symmetry": "Ag", "relative_intensity": null, "raman_active": true, "kinetic_energy": "O 92%"}, {"frequency_cm-1": 390, "symmetry": "Au", "relative_intensity": null, "raman_active": false, "kinetic_energy": "O 93%", "motion": "stretches Ta–O"}, {"frequency_cm-1": 393, "symmetry": "B3u (∥ a)", "relative_intensity": 0, "raman_active": false, "kinetic_energy": "O 91%"}, {"frequency_cm-1": 393, "symmetry": "B2g", "relative_intensity": null, "raman_active": true, "kinetic_energy": "O 95%"}, {"frequency_cm-1": 410, "symmetry": "B3g", "relative_intensity": null, "raman_active": true, "kinetic_energy": "O 99%", "motion": "stretches Ta–O"}, {"frequency_cm-1": 411, "symmetry": "B2g", "relative_intensity": null, "raman_active": true, "kinetic_energy": "O 98%"}, {"frequency_cm-1": 412, "symmetry": "B1u (∥ c)", "relative_intensity": 11, "raman_active": false, "kinetic_energy": "O 93%"}, {"frequency_cm-1": 420, "symmetry": "Ag", "relative_intensity": null, "raman_active": true, "kinetic_energy": "O 97%"}, {"frequency_cm-1": 424, "symmetry": "Ag", "relative_intensity": null, "raman_active": true, "kinetic_energy": "O 93%"}, {"frequency_cm-1": 427, "symmetry": "B2g", "relative_intensity": null, "raman_active": true, "kinetic_energy": "O 98%"}, {"frequency_cm-1": 431, "symmetry": "B1u (∥ c)", "relative_intensity": 0, "raman_active": false, "kinetic_energy": "O 92%"}, {"frequency_cm-1": 436, "symmetry": "Au", "relative_intensity": null, "raman_active": false, "kinetic_energy": "O 95%", "motion": "stretches Ta–O"}, {"frequency_cm-1": 447, "symmetry": "B2g", "relative_intensity": null, "raman_active": true, "kinetic_energy": "O 98%"}, {"frequency_cm-1": 465, "symmetry": "B3u (∥ a)", "relative_intensity": 32, "raman_active": false, "kinetic_energy": "O 85%"}, {"frequency_cm-1": 469, "symmetry": "B1u (∥ c)", "relative_intensity": 7, "raman_active": false, "kinetic_energy": "O 94%"}, {"frequency_cm-1": 472, "symmetry": "Ag", "relative_intensity": null, "raman_active": true, "kinetic_energy": "O 96%"}, {"frequency_cm-1": 472, "symmetry": "B2u (∥ b)", "relative_intensity": 5, "raman_active": false, "kinetic_energy": "O 92%", "motion": "stretches Ta–O"}, {"frequency_cm-1": 476, "symmetry": "B2g", "relative_intensity": null, "raman_active": true, "kinetic_energy": "O 98%"}, {"frequency_cm-1": 481, "symmetry": "B3u (∥ a)", "relative_intensity": 3, "raman_active": false, "kinetic_energy": "O 92%", "motion": "stretches Ta–O"}, {"frequency_cm-1": 488, "symmetry": "B3g", "relative_intensity": null, "raman_active": true, "kinetic_energy": "O 95%", "motion": "stretches Ta–O"}, {"frequency_cm-1": 495, "symmetry": "B1u (∥ c)", "relative_intensity": 5, "raman_active": false, "kinetic_energy": "O 95%"}, {"frequency_cm-1": 496, "symmetry": "B3u (∥ a)", "relative_intensity": 38, "raman_active": false, "kinetic_energy": "O 94%", "motion": "stretches Ta–O"}, {"frequency_cm-1": 521, "symmetry": "B1g", "relative_intensity": null, "raman_active": true, "kinetic_energy": "O 98%", "motion": "stretches Ta–O"}, {"frequency_cm-1": 529, "symmetry": "B2u (∥ b)", "relative_intensity": 0, "raman_active": false, "kinetic_energy": "O 100%", "motion": "stretches Ta–O"}, {"frequency_cm-1": 530, "symmetry": "Au", "relative_intensity": null, "raman_active": false, "kinetic_energy": "O 98%", "motion": "stretches Ta–O"}, {"frequency_cm-1": 537, "symmetry": "B2u (∥ b)", "relative_intensity": 6, "raman_active": false, "kinetic_energy": "O 99%", "motion": "stretches Ta–O"}, {"frequency_cm-1": 540, "symmetry": "Au", "relative_intensity": null, "raman_active": false, "kinetic_energy": "O 98%", "motion": "stretches Ta–O"}, {"frequency_cm-1": 542, "symmetry": "Ag", "relative_intensity": null, "raman_active": true, "kinetic_energy": "O 99%", "motion": "stretches Ta–O"}, {"frequency_cm-1": 551, "symmetry": "B3g", "relative_intensity": null, "raman_active": true, "kinetic_energy": "O 99%", "motion": "stretches Ta–O"}, {"frequency_cm-1": 552, "symmetry": "B3u (∥ a)", "relative_intensity": 5, "raman_active": false, "kinetic_energy": "O 99%", "motion": "stretches Ta–O"}, {"frequency_cm-1": 554, "symmetry": "B1g", "relative_intensity": null, "raman_active": true, "kinetic_energy": "O 100%", "motion": "stretches Ta–O"}, {"frequency_cm-1": 568, "symmetry": "B1u (∥ c)", "relative_intensity": 0, "raman_active": false, "kinetic_energy": "O 97%", "motion": "stretches Ta–O"}, {"frequency_cm-1": 571, "symmetry": "B1g", "relative_intensity": null, "raman_active": true, "kinetic_energy": "O 99%", "motion": "stretches Ta–O"}, {"frequency_cm-1": 572, "symmetry": "Ag", "relative_intensity": null, "raman_active": true, "kinetic_energy": "O 100%", "motion": "stretches Ta–O"}, {"frequency_cm-1": 578, "symmetry": "B2u (∥ b)", "relative_intensity": 100, "raman_active": false, "kinetic_energy": "O 99%", "motion": "stretches Ta–O"}, {"frequency_cm-1": 579, "symmetry": "Au", "relative_intensity": null, "raman_active": false, "kinetic_energy": "O 99%", "motion": "stretches Ta–O"}, {"frequency_cm-1": 583, "symmetry": "B2g", "relative_intensity": null, "raman_active": true, "kinetic_energy": "O 94%", "motion": "stretches Ta–O"}, {"frequency_cm-1": 602, "symmetry": "B3g", "relative_intensity": null, "raman_active": true, "kinetic_energy": "O 98%", "motion": "stretches Ta–O"}, {"frequency_cm-1": 613, "symmetry": "Au", "relative_intensity": null, "raman_active": false, "kinetic_energy": "O 96%", "motion": "stretches Ta–O"}, {"frequency_cm-1": 618, "symmetry": "B2u (∥ b)", "relative_intensity": 2, "raman_active": false, "kinetic_energy": "O 98%", "motion": "stretches Ta–O"}, {"frequency_cm-1": 637, "symmetry": "B2g", "relative_intensity": null, "raman_active": true, "kinetic_energy": "O 99%", "motion": "stretches Ta–O"}, {"frequency_cm-1": 642, "symmetry": "B3u (∥ a)", "relative_intensity": 2, "raman_active": false, "kinetic_energy": "O 98%", "motion": "stretches Ta–O"}, {"frequency_cm-1": 646, "symmetry": "B3g", "relative_intensity": null, "raman_active": true, "kinetic_energy": "O 98%", "motion": "stretches Ta–O"}, {"frequency_cm-1": 653, "symmetry": "B1g", "relative_intensity": null, "raman_active": true, "kinetic_energy": "O 100%", "motion": "stretches Ta–O"}, {"frequency_cm-1": 675, "symmetry": "B2u (∥ b)", "relative_intensity": 0, "raman_active": false, "kinetic_energy": "O 99%", "motion": "stretches Ta–O"}, {"frequency_cm-1": 687, "symmetry": "Au", "relative_intensity": null, "raman_active": false, "kinetic_energy": "O 99%", "motion": "stretches Ta–O"}, {"frequency_cm-1": 692, "symmetry": "B1u (∥ c)", "relative_intensity": 19, "raman_active": false, "kinetic_energy": "O 99%", "motion": "stretches Ta–O"}, {"frequency_cm-1": 692, "symmetry": "B3g", "relative_intensity": null, "raman_active": true, "kinetic_energy": "O 99%", "motion": "stretches Ta–O"}, {"frequency_cm-1": 694, "symmetry": "B1g", "relative_intensity": null, "raman_active": true, "kinetic_energy": "O 100%", "motion": "stretches Ta–O"}, {"frequency_cm-1": 729, "symmetry": "Ag", "relative_intensity": null, "raman_active": true, "kinetic_energy": "O 100%", "motion": "stretches Ta–O"}, {"frequency_cm-1": 749, "symmetry": "B1u (∥ c)", "relative_intensity": 13, "raman_active": false, "kinetic_energy": "O 97%", "motion": "stretches Ta–O"}, {"frequency_cm-1": 770, "symmetry": "B3u (∥ a)", "relative_intensity": 0, "raman_active": false, "kinetic_energy": "O 96%", "motion": "stretches Ta–O"}, {"frequency_cm-1": 791, "symmetry": "B2g", "relative_intensity": null, "raman_active": true, "kinetic_energy": "O 97%", "motion": "stretches Ta–O"}, {"frequency_cm-1": 826, "symmetry": "Ag", "relative_intensity": null, "raman_active": true, "kinetic_energy": "O 100%", "motion": "stretches Ta–O"}, {"frequency_cm-1": 844, "symmetry": "B2g", "relative_intensity": null, "raman_active": true, "kinetic_energy": "O 98%", "motion": "stretches Ta–O"}, {"frequency_cm-1": 869, "symmetry": "B3g", "relative_intensity": null, "raman_active": true, "kinetic_energy": "O 100%", "motion": "stretches Ta–O"}, {"frequency_cm-1": 875, "symmetry": "Au", "relative_intensity": null, "raman_active": false, "kinetic_energy": "O 100%", "motion": "stretches Ta–O"}, {"frequency_cm-1": 889, "symmetry": "B1g", "relative_intensity": null, "raman_active": true, "kinetic_energy": "O 100%", "motion": "stretches Ta–O"}, {"frequency_cm-1": 900, "symmetry": "B3g", "relative_intensity": null, "raman_active": true, "kinetic_energy": "O 99%", "motion": "stretches Ta–O"}, {"frequency_cm-1": 902, "symmetry": "B2u (∥ b)", "relative_intensity": 0, "raman_active": false, "kinetic_energy": "O 99%", "motion": "stretches Ta–O"}, {"frequency_cm-1": 906, "symmetry": "B1g", "relative_intensity": null, "raman_active": true, "kinetic_energy": "O 100%", "motion": "stretches Ta–O"}]}, "structure": {"cell": {"a": 6.589, "b": 7.685, "c": 12.528}, "sites": [["La", "4c", 0.0486, 0.25, 0.5231], ["Ta", "4a", 0, 0, 0], ["Ta", "8d", 0.2188, 0.0022, 0.2836], ["O", "4c", 0.1918, 0.25, 0.3186], ["O", "4c", 0.2938, 0.25, 0.7959], ["O", "4c", 0.4364, 0.25, 0.5204], ["O", "8d", 0.0271, 0.0327, 0.1565], ["O", "8d", 0.0899, 0.017, 0.6657], ["O", "8d", 0.2165, 0.5278, 0.4568]], "relaxed_in": "r²SCAN", "starting_structure": "a measured one from the Crystallography Open Database"}, "ground_state": {"method": "r²SCAN", "program": "dft", "energy_above_hull_meV_per_atom": 0, "magnetic_order": "none"}, "notes_on_the_results": {"notes": ["The second strongest line, at 243 cm⁻¹, is 96% as strong as the strongest, so a small error could make them change places.", "The Born charges, as means over directions and each element's atoms, are 4.53 for La, 7.03 for Ta and −2.85 for O. A line's dipole needn't follow from the mean Born charges, since their principal values run from 5.42 to 8.69 for Ta and from −6.41 to −1.28 for O.", "The polar mode at 11 cm⁻¹ is so soft that a small error in the forces would move it far.", "The lowest vibration at Γ, at 11 cm⁻¹, is too near zero to tell whether the crystal would distort."]}, "run_times": {"this_property": ["r²SCAN DFPT Γ-point phonons, permittivity and Born charges with their ground state (52 atoms, 18 k-points, further k-points of its own for the field's response): 5.3 min on 16 vCPUs (AMD EPYC).", "r²SCAN DFPT Γ-point phonons with their ground state (52 atoms, 72 k-points): 11 min on 16 vCPUs (AMD EPYC).", "Together these used 4.2 vCPU-hours."]}}